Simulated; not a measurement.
{"material": "amorphous Mg₀.₇Ta₀.₃O₁.₄₅ on monolayer MoS₂", "family": "amorphous insulators on monolayer channels", "design": {"channel": "MoS2", "host": "Mg", "guest": "Ta", "share": 0.3, "nitrogen": 0}, "what": "one periodic stack of amorphous Mg₀.₇Ta₀.₃O₁.₄₅ and monolayer MoS₂, with two interfaces", "formula": "Mg37Mo12Ta16H8O81S24", "method": "A stack is periodic, with one perfect trigonal prismatic sheet of 12 formula units between the two faces of a film of the insulator. The film was melted and quenched alone by the learned potential PET-MAD, with every mass set to 25 u, and four hydrogens on each face, which extra anions balance (two H₂O in an oxide). Restraints kept it within 21 Å, the anions apart, and each hydrogen on an anion near its face. That potential, with D3's dispersion, laid the sheet on the film and set the stack's height. Then r²SCAN+rVV10 relaxed its atoms for up to about eight steps at Γ, and r²SCAN at one other k-point lined up the sheet and the film's middle by the potentials at their atoms. The insulator's edges are medians over 6 cells of the glass alone, which PET-MAD quenched and r²SCAN relaxed. They are from PBE0 with 1/ε∞ of exact exchange, in one snapshot of PET-MAD's zero-point and 300 K vibrations. The sheet is cut from the 2H crystal, as r²SCAN+rVV10 relaxes that. Its edges are the free sheet's in HSE06, each moved as spin–orbit coupling moves r²SCAN's. The code is our DFT code, but for the crystal, the spin–orbit shifts and the glass's ε∞, which are VASP's.", "check_against_measurements": {"summary": "This method failed its check, against 20 barriers for holes by photoemission on MoS₂ and WS₂ of one or more layers. A change of insulator was 1.31 eV off (root mean square), where 0.5 was allowed and predicting no change gives 1.28. The values were 1.0 eV off, and the worst, one each of TiO₂ and ZnO, 2.5 eV. Three changes of channel on silica were 0.95 eV off, against 0.57. Six conduction edges by internal photoemission were from 0.4 eV too low to 1.4 eV too high. These figures are from before hydrogen was tethered to the anions in the melt. The channel's gap, which the barrier for electrons subtracts, is unchecked, as are the density, the permittivity and the bonds.", "properties": {}}, "caveats": ["The barriers rest on the dipoles of the film's faces, which the potential and the assumed amount of hydrogen set, and the standard errors leave that out. The potential feels no long-range field, and nothing keeps a film unpolarised. So a stack's barriers are for the film's middle, between faces whose own can differ by 2 eV. An insulator that is grown on a sheet may meet it quite differently, and its screening of the sheet's gap isn't included.", "A stack has a gap if r²SCAN gives it over 0.3 eV at its one k-point. The others are averaged in, and the mean is unsound if they are the majority.", "By our own rule, a cell is partly crystallised if its cations' strongest Bragg peak is over half a perfect crystal's. Glassy ones have 0.15 to 0.4 of it, and some lie between.", "The hybrid's gaps of these glasses can miss those of real films by about 2 eV either way. Silica's is 9.9 eV against a measured 8.9 (Afanas'ev and Stesmans, 2000).", "The quick quench leaves defects in some films, such as molecules of water, or silicon with under four anions."], "this_stack": {"electron_barrier_ev": 3.017, "hole_barrier_ev": 1.137, "r2scan_gap_at_one_k_point_ev": 1.557}, "mean_of_all_stacks": {"electron_barrier_ev": 2.733, "hole_barrier_ev": 1.422, "percent_with_a_gap": 100.0}, "partly_crystallised": false, "strongest_bragg_peak_of_the_cations": 0.372, "closest_pair_across_without_hydrogen": {"atoms": "S–O", "angstrom": 3.05}, "hydrogens_on_no_anion": 0, "oxygens_with_two_or_more_hydrogens": 0, "quench_ps": 15.6, "structure_from_learned_potential": {"lattice_angstrom": [[11.0, 0.0, 0.0], [-5.5, 9.526, 0.0], [0.0, 0.0, 25.024]], "sites_fractional": [["Mo", 0.1656, 0.6822, 0.0589], ["S", 0.8319, 0.3491, 0.9962], ["S", 0.8325, 0.3518, 0.1197], ["Mo", 0.3311, 0.016, 0.0585], ["S", 0.9996, 0.6824, 0.9968], ["S", 0.9977, 0.6823, 0.1208], ["Mo", 0.1646, 0.1829, 0.059], ["S", 0.8309, 0.8499, 0.9967], ["S", 0.8308, 0.8491, 0.1208], ["Mo", 0.3315, 0.5159, 0.059], ["S", 0.9989, 0.183, 0.9967], ["S", 0.9978, 0.183, 0.121], ["Mo", 0.4969, 0.8478, 0.058], ["S", 0.1656, 0.5156, 0.9967], ["S", 0.165, 0.516, 0.1213], ["Mo", 0.4973, 0.3491, 0.0587], ["S", 0.1646, 0.0166, 0.9967], ["S", 0.1647, 0.016, 0.121], ["Mo", 0.6639, 0.683, 0.0584], ["S", 0.3307, 0.3491, 0.9968], ["S", 0.3313, 0.3497, 0.1212], ["Mo", 0.8319, 0.0161, 0.0586], ["S", 0.4971, 0.6814, 0.9963], ["S", 0.498, 0.6835, 0.1208], ["Mo", 0.6646, 0.1825, 0.0584], ["S", 0.3309, 0.8495, 0.9962], ["S", 0.332, 0.8504, 0.1205], ["Mo", 0.8312, 0.5162, 0.0581], ["S", 0.4974, 0.1828, 0.9964], ["S", 0.4974, 0.1821, 0.1208], ["Mo", 0.9978, 0.8493, 0.0587], ["S", 0.6639, 0.5158, 0.9964], ["S", 0.6649, 0.5172, 0.1199], ["Mo", 0.9989, 0.3495, 0.0586], ["S", 0.6649, 0.0157, 0.9965], ["S", 0.6628, 0.0127, 0.1194], ["O", 0.7432, 0.5797, 0.5609], ["Mg", 0.4026, 0.2884, 0.7111], ["Mg", 0.4406, 0.2115, 0.2607], ["O", 0.8409, 0.4537, 0.7676], ["Ta", 0.4025, 0.6092, 0.5615], ["Mg", 0.2317, 0.5102, 0.4527], ["Mg", 0.848, 0.2305, 0.4796], ["Mg", 0.8725, 0.4928, 0.5699], ["Mg", 0.6953, 0.7758, 0.3346], ["Mg", 0.3096, 0.7308, 0.6509], ["O", 0.9114, 0.3217, 0.5548], ["O", 0.0627, 0.2839, 0.6519], ["O", 0.8584, 0.074, 0.4472], ["O", 0.3713, 0.5125, 0.4114], ["O", 0.6569, 0.6852, 0.7013], ["O", 0.6402, 0.3704, 0.2375], ["O", 0.6696, 0.3119, 0.5693], ["O", 0.2482, 0.9617, 0.4147], ["Mg", 0.503, 0.9224, 0.5469], ["O", 0.8964, 0.8484, 0.4843], ["O", 0.4713, 0.6601, 0.8028], ["O", 0.5498, 0.0421, 0.6203], ["O", 0.3382, 0.7536, 0.5714], ["O", 0.1403, 0.8801, 0.511], ["Mg", 0.3331, 0.1302, 0.3675], ["O", 0.9852, 0.498, 0.2537], ["O", 0.5881, 0.4336, 0.7585], ["O", 0.3275, 0.789, 0.341], ["O", 0.5299, 0.1552, 0.3779], ["Ta", 0.0447, 0.7781, 0.6563], ["O", 0.7971, 0.7057, 0.2966], ["O", 0.0348, 0.3762, 0.4362], ["O", 0.2852, 0.1832, 0.7768], ["Ta", 0.726, 0.1904, 0.5909], ["Mg", 0.0239, 0.3453, 0.3476], ["Mg", 0.6214, 0.5223, 0.2815], ["Mg", 0.457, 0.7596, 0.2942], ["O", 0.5722, 0.9382, 0.4128], ["O", 0.0565, 0.137, 0.5759], ["O", 0.5721, 0.1889, 0.8284], ["Ta", 0.8937, 0.2013, 0.7082], ["O", 0.0251, 0.9227, 0.7072], ["Ta", 0.3217, 0.0651, 0.4945], ["O", 0.2992, 0.736, 0.2421], ["Mg", 0.0521, 0.9341, 0.2969], ["Ta", 0.0539, 0.0865, 0.6499], ["O", 0.6592, 0.5045, 0.4413], ["O", 0.7241, 0.4351, 0.3351], ["O", 0.8282, 0.6192, 0.6615], ["Ta", 0.1008, 0.0329, 0.7741], ["Ta", 0.1482, 0.6274, 0.2878], ["O", 0.699, 0.0711, 0.5299], ["O", 0.3149, 0.5446, 0.6278], ["Mg", 0.8039, 0.6021, 0.7401], ["O", 0.7438, 0.6862, 0.8009], ["Mg", 0.3556, 0.8517, 0.4156], ["O", 0.4065, 0.3648, 0.2799], ["O", 0.7298, 0.1293, 0.7524], ["Mg", 0.1584, 0.7145, 0.5325], ["O", 0.6525, 0.9142, 0.3035], ["Mg", 0.0772, 0.773, 0.8549], ["O", 0.5971, 0.7126, 0.6039], ["Ta", 0.5331, 0.5738, 0.7568], ["Ta", 0.632, 0.3483, 0.3984], ["Mg", 0.4994, 0.3294, 0.5564], ["O", 0.3668, 0.4468, 0.7244], ["O", 0.7647, 0.1742, 0.2236], ["O", 0.2418, 0.8747, 0.6589], ["Mg", 0.627, 0.0371, 0.8213], ["O", 0.5089, 0.0706, 0.2708], ["O", 0.4117, 0.962, 0.4889], ["Ta", 0.6627, 0.5873, 0.6247], ["O", 0.5415, 0.7764, 0.5088], ["O", 0.2238, 0.4883, 0.5282], ["Mg", 0.7964, 0.3348, 0.2707], ["O", 0.2661, 0.0614, 0.2957], ["Mg", 0.2064, 0.4429, 0.6936], ["O", 0.6974, 0.9426, 0.867], ["Mg", 0.3773, 0.0635, 0.7895], ["O", 0.8315, 0.2143, 0.325], ["Mg", 0.5366, 0.0119, 0.7096], ["O", 0.1035, 0.6219, 0.8302], ["Mg", 0.8144, 0.8569, 0.8526], ["O", 0.2137, 0.4959, 0.3115], ["O", 0.0468, 0.6504, 0.6048], ["O", 0.5248, 0.405, 0.6362], ["O", 0.792, 0.3535, 0.436], ["O", 0.6985, 0.7766, 0.4117], ["O", 0.0148, 0.533, 0.3571], ["O", 0.0915, 0.7702, 0.2961], ["O", 0.1491, 0.0903, 0.469], ["O", 0.4582, 0.2534, 0.4756], ["O", 0.4435, 0.3375, 0.3795], ["O", 0.0248, 0.1368, 0.7292], ["O", 0.9792, 0.0414, 0.2588], ["O", 0.1735, 0.9231, 0.8067], ["O", 0.8112, 0.2763, 0.6597], ["Mg", 0.798, 0.642, 0.4865], ["O", 0.0184, 0.6943, 0.7291], ["Ta", 0.0408, 0.5495, 0.7638], ["O", 0.2143, 0.6203, 0.7208], ["Mg", 0.4628, 0.4372, 0.4546], ["O", 0.0104, 0.963, 0.3756], ["Mg", 0.654, 0.2913, 0.7579], ["Mg", 0.3125, 0.9134, 0.2861], ["Ta", 0.9912, 0.5295, 0.4333], ["O", 0.188, 0.6629, 0.4516], ["O", 0.9529, 0.6909, 0.4098], ["O", 0.4859, 0.8209, 0.6933], ["Mg", 0.0444, 0.1412, 0.4158], ["O", 0.9072, 0.7551, 0.8854], ["Mg", 0.6559, 0.8459, 0.6641], ["Mg", 0.3856, 0.7508, 0.7635], ["Mg", 0.6293, 0.061, 0.3445], ["Mg", 0.0896, 0.3322, 0.575], ["O", 0.0256, 0.3687, 0.7477], ["O", 0.9486, 0.5816, 0.5014], ["Mg", 0.9022, 0.6318, 0.3293], ["Mg", 0.3739, 0.075, 0.641], ["O", 0.8279, 0.0319, 0.6601], ["O", 0.4818, 0.1565, 0.7133], ["O", 0.3547, 0.1218, 0.5665], ["Ta", 0.3433, 0.4311, 0.3387], ["Mg", 0.8202, 0.0702, 0.2715], ["O", 0.1585, 0.2701, 0.3602], ["Mg", 0.0304, 0.9743, 0.5377], ["O", 0.5058, 0.6143, 0.3144], ["O", 0.0019, 0.8975, 0.6116], ["O", 0.4596, 0.4816, 0.5335], ["O", 0.2439, 0.1569, 0.6613], ["Ta", 0.6831, 0.8975, 0.455], ["O", 0.4515, 0.938, 0.7842], ["O", 0.98, 0.0141, 0.8269], ["Ta", 0.0465, 0.8819, 0.4337], ["H", 0.6535, 0.3843, 0.1995], ["H", 0.5797, 0.0801, 0.245], ["H", 0.7703, 0.1799, 0.1856], ["H", 0.0602, 0.1251, 0.2457], ["H", 0.6624, 0.9312, 0.903], ["H", 0.7471, 0.6304, 0.8303], ["H", 0.5852, 0.2518, 0.8572], ["H", 0.8865, 0.7205, 0.9214]]}, "structure_after_r2scan": {"lattice_angstrom": [[11.0, 0.0, 0.0], [-5.5, 9.526, 0.0], [0.0, 0.0, 25.024]], "sites_fractional": [["Mo", 0.125, 0.6803, 0.062], ["S", 0.7912, 0.3481, 0.9985], ["S", 0.7917, 0.3486, 0.1225], ["Mo", 0.2904, 0.0135, 0.0608], ["S", 0.9584, 0.6798, 0.0007], ["S", 0.9576, 0.6807, 0.1245], ["Mo", 0.1251, 0.1807, 0.0606], ["S", 0.792, 0.8479, 0.9984], ["S", 0.7905, 0.8485, 0.1235], ["Mo", 0.2912, 0.514, 0.061], ["S", 0.9584, 0.1814, 0.9982], ["S", 0.9592, 0.1807, 0.1227], ["Mo", 0.4567, 0.8467, 0.0604], ["S", 0.1251, 0.5148, 0.9988], ["S", 0.1251, 0.5134, 0.1241], ["Mo", 0.4575, 0.3477, 0.0609], ["S", 0.1237, 0.013, 0.9985], ["S", 0.1249, 0.0145, 0.1237], ["Mo", 0.6243, 0.6818, 0.0607], ["S", 0.2914, 0.3476, 0.9983], ["S", 0.291, 0.3471, 0.1235], ["Mo", 0.791, 0.0144, 0.0604], ["S", 0.4573, 0.6804, 0.9981], ["S", 0.4575, 0.6813, 0.1234], ["Mo", 0.6241, 0.1804, 0.0607], ["S", 0.2891, 0.8463, 0.9984], ["S", 0.2917, 0.848, 0.1237], ["Mo", 0.7904, 0.5143, 0.0614], ["S", 0.4573, 0.1806, 0.9985], ["S", 0.4572, 0.1804, 0.1234], ["Mo", 0.9578, 0.8478, 0.0616], ["S", 0.6246, 0.5146, 0.9985], ["S", 0.6233, 0.5156, 0.1233], ["Mo", 0.9588, 0.3481, 0.0608], ["S", 0.6239, 0.0141, 0.998], ["S", 0.6222, 0.0116, 0.1224], ["O", 0.7562, 0.5821, 0.5619], ["Mg", 0.4181, 0.2942, 0.7105], ["Mg", 0.4482, 0.2106, 0.2615], ["O", 0.8546, 0.4573, 0.7687], ["Ta", 0.4141, 0.6103, 0.5615], ["Mg", 0.2397, 0.5098, 0.4526], ["Mg", 0.8578, 0.231, 0.4784], ["Mg", 0.885, 0.4955, 0.5703], ["Mg", 0.7035, 0.7757, 0.3338], ["Mg", 0.3228, 0.7334, 0.6506], ["O", 0.9222, 0.3232, 0.5536], ["O", 0.0746, 0.286, 0.6516], ["O", 0.8669, 0.0737, 0.4459], ["O", 0.3782, 0.5109, 0.4103], ["O", 0.668, 0.6866, 0.7027], ["O", 0.6478, 0.3686, 0.2371], ["O", 0.68, 0.3139, 0.5679], ["O", 0.2552, 0.9599, 0.4144], ["Mg", 0.5124, 0.924, 0.546], ["O", 0.9035, 0.8478, 0.4839], ["O", 0.4848, 0.6651, 0.8042], ["O", 0.561, 0.0455, 0.62], ["O", 0.3491, 0.7541, 0.5709], ["O", 0.1467, 0.8797, 0.5107], ["Mg", 0.3396, 0.128, 0.3675], ["O", 0.9921, 0.496, 0.2517], ["O", 0.6022, 0.437, 0.7592], ["O", 0.3346, 0.7884, 0.3403], ["O", 0.5372, 0.1547, 0.3758], ["Ta", 0.0577, 0.7805, 0.6575], ["O", 0.8051, 0.7052, 0.2953], ["O", 0.043, 0.3769, 0.4353], ["O", 0.3022, 0.1923, 0.7772], ["Ta", 0.7361, 0.1924, 0.5894], ["Mg", 0.0316, 0.346, 0.348], ["Mg", 0.6291, 0.5211, 0.2814], ["Mg", 0.4643, 0.7594, 0.294], ["O", 0.5803, 0.9379, 0.4127], ["O", 0.0664, 0.1364, 0.5763], ["O", 0.5869, 0.1934, 0.8292], ["Ta", 0.9056, 0.2044, 0.7071], ["O", 0.0416, 0.9283, 0.7084], ["Ta", 0.329, 0.0654, 0.4944], ["O", 0.306, 0.7339, 0.2404], ["Mg", 0.0578, 0.932, 0.2967], ["Ta", 0.0676, 0.0888, 0.6505], ["O", 0.6674, 0.5038, 0.4404], ["O", 0.7323, 0.4351, 0.3345], ["O", 0.8404, 0.623, 0.6627], ["Ta", 0.1177, 0.0443, 0.7746], ["Ta", 0.1544, 0.6253, 0.2863], ["O", 0.709, 0.0716, 0.5291], ["O", 0.3285, 0.5476, 0.6281], ["Mg", 0.8174, 0.6054, 0.7412], ["O", 0.7584, 0.6883, 0.8032], ["Mg", 0.363, 0.8506, 0.4153], ["O", 0.4142, 0.3645, 0.2785], ["O", 0.7424, 0.136, 0.7518], ["Mg", 0.1691, 0.7173, 0.5323], ["O", 0.6608, 0.9144, 0.3023], ["Mg", 0.095, 0.7783, 0.8512], ["O", 0.609, 0.7136, 0.6045], ["Ta", 0.5462, 0.5764, 0.7583], ["Ta", 0.6393, 0.347, 0.3979], ["Mg", 0.509, 0.3298, 0.5563], ["O", 0.381, 0.4528, 0.7249], ["O", 0.7761, 0.1752, 0.2223], ["O", 0.2549, 0.8773, 0.6593], ["Mg", 0.642, 0.0423, 0.8208], ["O", 0.5131, 0.0673, 0.2682], ["O", 0.417, 0.96, 0.4887], ["Ta", 0.6746, 0.5885, 0.6254], ["O", 0.5526, 0.7773, 0.5087], ["O", 0.2361, 0.4867, 0.528], ["Mg", 0.8038, 0.334, 0.2708], ["O", 0.2723, 0.0604, 0.2955], ["Mg", 0.2192, 0.4453, 0.6933], ["O", 0.6913, 0.9158, 0.8579], ["Mg", 0.3922, 0.0693, 0.7886], ["O", 0.839, 0.2142, 0.3244], ["Mg", 0.5496, 0.0152, 0.7094], ["O", 0.1194, 0.624, 0.8308], ["Mg", 0.8367, 0.8632, 0.8523], ["O", 0.2206, 0.4948, 0.31], ["O", 0.0592, 0.6534, 0.6054], ["O", 0.5371, 0.4054, 0.6365], ["O", 0.7999, 0.3527, 0.435], ["O", 0.7044, 0.7747, 0.4107], ["O", 0.0233, 0.5333, 0.3561], ["O", 0.0978, 0.7684, 0.2945], ["O", 0.1586, 0.0905, 0.4686], ["O", 0.4672, 0.2522, 0.4738], ["O", 0.4509, 0.3368, 0.3779], ["O", 0.0411, 0.1437, 0.7294], ["O", 0.9904, 0.0451, 0.2585], ["O", 0.1894, 0.9304, 0.8047], ["O", 0.8252, 0.2795, 0.658], ["Mg", 0.8042, 0.6405, 0.487], ["O", 0.032, 0.6972, 0.7304], ["Ta", 0.0544, 0.5515, 0.7643], ["O", 0.2261, 0.6229, 0.7203], ["Mg", 0.4718, 0.438, 0.4541], ["O", 0.0181, 0.961, 0.3755], ["Mg", 0.6686, 0.2947, 0.7581], ["Mg", 0.3179, 0.912, 0.2856], ["Ta", 0.999, 0.5302, 0.4329], ["O", 0.196, 0.6623, 0.4514], ["O", 0.959, 0.6888, 0.409], ["O", 0.4986, 0.824, 0.6935], ["Mg", 0.0529, 0.139, 0.4147], ["O", 0.9345, 0.7693, 0.8865], ["Mg", 0.6679, 0.8467, 0.6648], ["Mg", 0.3975, 0.754, 0.7632], ["Mg", 0.6381, 0.0599, 0.3449], ["Mg", 0.0989, 0.331, 0.5742], ["O", 0.0382, 0.3713, 0.7472], ["O", 0.9569, 0.5819, 0.5009], ["Mg", 0.9096, 0.6314, 0.3294], ["Mg", 0.3859, 0.0778, 0.6407], ["O", 0.8414, 0.0318, 0.6622], ["O", 0.4946, 0.1597, 0.7137], ["O", 0.3639, 0.1231, 0.5663], ["Ta", 0.3502, 0.4298, 0.3379], ["Mg", 0.8295, 0.0712, 0.2713], ["O", 0.165, 0.2691, 0.3587], ["Mg", 0.0366, 0.9723, 0.5381], ["O", 0.5131, 0.6139, 0.3137], ["O", 0.0149, 0.8999, 0.6129], ["O", 0.4739, 0.4842, 0.5331], ["O", 0.2577, 0.1614, 0.6618], ["Ta", 0.6924, 0.8971, 0.4544], ["O", 0.4649, 0.9415, 0.7847], ["O", 0.0011, 0.0264, 0.8294], ["Ta", 0.0541, 0.8795, 0.4337], ["H", 0.6621, 0.3782, 0.1991], ["H", 0.5825, 0.0741, 0.2425], ["H", 0.7905, 0.1879, 0.1847], ["H", 0.0763, 0.1339, 0.2548], ["H", 0.6051, 0.8269, 0.8515], ["H", 0.7613, 0.6296, 0.8315], ["H", 0.6009, 0.2579, 0.8575], ["H", 0.9106, 0.7242, 0.9208]]}, "definitions": "The barrier for holes is the channel's valence edge less the insulator's, and that for electrons is the insulator's conduction edge less the channel's. By our own rule, the glass's valence edge passes over one filled level for every 20 anions, which in oxides usually puts it 0.2 to 0.7 eV under the highest, and with nitrogen can put it further. Its conduction edge passes over up to as many empty levels that are spread over fewer than ten atoms.", "run_times": ["r²SCAN and HSE06 on the channel in our DFT code, 2 runs (3 to 12 atoms): 8 to 30 s each on 16 vCPUs (AMD EPYC, Intel Xeon).", "melt, quench and vibrations of the glass with PET-MAD, 6 runs (115 atoms): 2,219 to 2,625 s each on 4 vCPUs (AMD EPYC).", "r²SCAN relaxation of the glass in our DFT code, 6 runs (115 atoms): 159 to 523 s each on 16 vCPUs (AMD EPYC).", "levels of the glass in our DFT code, once with HSE06 and twice with dielectric-dependent PBE0, 6 runs (115 atoms): 299 to 588 s each on 16 vCPUs (AMD EPYC).", "melt and quench of the film with PET-MAD, 16 runs (142 atoms): 859 to 3,323 s each on 4 vCPUs (AMD EPYC, Intel Xeon).", "relaxation of the sheet on the film with PET-MAD and D3, 16 runs (178 atoms): 377 to 754 s each on 4 vCPUs (AMD EPYC, Intel Xeon).", "r²SCAN+rVV10 relaxation of the stack in our DFT code, 16 runs (178 atoms): 63 to 123 s each on 16 vCPUs (AMD EPYC)."]}